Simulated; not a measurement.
{"formula": "Ag3AuSeS", "space_group": "I2_13", "property": "point defect", "of": {"defect": "Se on S's site"}, "method": {"name": "r²SCAN supercell at one k-point, searched from several starting structures in PBEsol, corrected for its size, and set against HSE06's band edges", "program": "VASP 6.6.1, with our DFT code for the band edges and the permittivity, and pydefect 0.10.1 for the correction"}, "notes": ["Charges from +2 to −2 were calculated, in a supercell of 48 atoms whose images lie 9.9 Å apart. There, at one mean-value k-point, away from Γ, VASP relaxed 15 defect structures with PBEsol, and then, with r²SCAN, the best at each charge that the defect held. A relaxation stops, often at its first step in the second functional, once it is predicted to gain under 4 meV more in the first or 8 meV in the second, and that gain is counted. One that runs out of steps may have up to 50 meV left. The size correction (after Kumagai and Oba) uses a static permittivity of 21, from our DFT code's perturbation theory with r²SCAN. That functional gives this crystal a direct gap of only 0.49 eV, so the permittivity is a rough one, from a coarse k-mesh that avoids the points of high symmetry.", "An electron that might trap itself beside it wasn't sought. Only the nearest neighbours are listed, so longer bonds may be left out.", "The remaining notes are on the crystal's structure and ground state.", "r²SCAN puts Cu's and Ag's filled d levels too high, so such a compound's gap is typically 0.6 to 1.1 eV too narrow, and can close."], "structure": {"cell": {"a": 9.905}, "sites": [["Ag", "12b", 0.3694, 0, 0.25], ["Ag", "12b", 0.8633, 0, 0.25], ["Au", "8a", 0.1245, 0.1245, 0.1245], ["Se", "8a", 0.4808, 0.4808, 0.4808], ["S", "8a", 0.2622, 0.2622, 0.2622]], "relaxed_in": "r²SCAN", "starting_structure": "a calculated one from the Materials Project"}, "values": {"host_band_gap_eV": 1.0, "stable_charges": [0], "transition_levels": [], "formation_energy_with_fermi_level_at_valence_band_top_eV": {"0": 0.01}, "formation_energy_with_fermi_level_in_mid_gap_eV": 0.01, "growth_for_these_energies": {"favours_the_defect": "most", "chemical_potentials_from_elements_at_0_K_eV": {"Se": -0.32, "S": -0.29}, "in_equilibrium_with": ["solid Ag₂S from the Materials Project", "solid AgAuS from our own calculations", "solid Ag₃AuSe₂ from the Materials Project"]}}, "ground_state": {"method": "r²SCAN", "program": "our DFT code", "energy_above_hull_meV_per_atom": 5, "magnetic_order": "none"}, "notes_on_the_results": {"notes": ["Aligned by the mean electrostatic potential, HSE06's valence-band top lies 0.42 eV below r²SCAN's, and its conduction-band bottom 0.12 eV above r²SCAN's, whose gap is 0.46 eV with the supercell's settings. These values leave out spin–orbit coupling, which widens the ground state's gap by 0.02 eV. Unless it is said below, a deep level stays put while those edges move, so its depth changes by that edge's shift.", "The defect is neutral at every Fermi level, with no level in the gap.", "At a charge of 0, it has 1 Au at 2.51 Å and 6 Ag at 2.74 to 2.85 Å, where S had 1 Au at 2.36 Å and 6 Ag at 2.67 to 2.81 Å.", "These energies put the crystal 5 meV per atom above its competing phases of other formulas, which is within the functional's error, so it is taken as level with them, which narrows the chemical potentials' range or fixes them."], "on_the_method": {"known_error": "This sort of defect wasn't checked systematically, but donors' levels deeper than 0.1 eV were 0.4 eV from measured ones on average, and anion vacancies' 0.6 eV; formation energies were 0.5 eV off for Schottky and Frenkel pairs, nearly all in halides, and a like calculation of neutral oxygen vacancies was 0.8 eV off."}}, "run_times": {"this_property": ["Our DFT code, HSE06 single point with band energies (24 atoms, 32 k-points, bands at 1 k-point): 2.5 min on 32 vCPUs (Intel Xeon).", "Our DFT code, r²SCAN single point with band energies (24 atoms, 32 k-points, bands at 4 k-points): 40 s on 4 vCPUs (Intel Xeon).", "Our DFT code, r²SCAN DFPT permittivity and Born charges with their ground state (24 atoms, 3×3×3 k-mesh): 20 min on 16 vCPUs (Intel Xeon).", "Our DFT code, r²SCAN DFPT Γ-point phonons with their ground state (24 atoms, 3×3×3 k-mesh): 68 min on 16 vCPUs (AMD EPYC).", "pydefect, finite-size charge corrections, 12 runs: 2 s each on 4 vCPUs (AMD EPYC), summing to 24 s.", "Its runs, timed or not, include those on the perfect crystal, and any on an element, but not those behind its hull of competing phases."]}}